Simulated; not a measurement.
{"formula": "EuZnGeS4", "space_group": "Fddd", "property": "a calculation that gave no result", "of": "relaxed structure and ground state", "method": {"name": "optB86b-vdW", "program": "VASP 6.6.1", "in_general": "The crystal is relaxed with density functional theory in VASP, a plane-wave PAW code, using optB86b-vdW, a nonlocal van der Waals functional, with spin. DFT starts from a learned potential's guess (PET-MAD or PET-OMat) where that lies near the starting structure, and from the starting structure too where the guess goes far. A few collinear magnetic orders are tried wherever a moment survives, and the relaxation keeps the starting symmetry unless such an order lowers it. All this is at 0 K, for perfectly ordered crystals, without zero-point energy, spin–orbit coupling or a Hubbard U. VASP gives the energies, forces and stresses, and our own optimiser moves the atoms and the cell, with the stress corrected for the finite cutoff.", "caveats": ["Its measured Zn–S and Ge–S bonds are about equally long, so Zn and Ge are probably mixed in the real crystal. Here they are ordered."]}, "notes": ["Its times may leave out other runs that it had begun."], "structure": {"relaxed_in": null, "starting_structure": "a measured one from the Crystallography Open Database", "before_relaxation": {"space_group": "Fddd", "origin_choice": 2, "cell": {"a": 12.234, "b": 20.398, "c": 20.682}, "sites": [["Eu", "8a", 0.125, 0.125, 0.125], ["Eu", "8b", 0.125, 0.125, 0.625], ["Eu", "16g", 0.125, 0.125, 0.3732], ["Zn", "32h", 0.0862, 0.3041, 0.2498], ["Ge", "32h", 0.1241, 0.2625, 0.7505], ["S", "32h", 0.0007, 0, 0.9167], ["S", "32h", 0.0013, 0.2503, 0.667], ["S", "32h", 0.0044, 0.345, 0.4991], ["S", "32h", 0.0149, 0.0794, 0.7512]]}}, "notes_on_the_results": {"notes": ["It was stopped before it finished."]}, "run_times": {"this_calculation": ["The learned potential PET-OMat, first guess at the structure, which DFT may not use (56 atoms): 8 s on 4 vCPUs (Intel Xeon).", "VASP, optB86b-vdW single point, 2 runs (56 atoms, 4 k-points, spin-polarised, light settings): 84 min to 2.0 h each on 32 vCPUs (AMD EPYC).", "The learned potential PET-OMat, finite-difference Hessian to precondition DFT's relaxation, 2 runs (56 atoms): 15 s each on 4 vCPUs.", "VASP, optB86b-vdW relaxation, unfinished, 2 runs (56 atoms, spin-polarised): 5.0 h (16 k-points) and 10 h (2×2×2 k-mesh) on 32 vCPUs (AMD EPYC).", "Together these used 590 vCPU-hours."]}}